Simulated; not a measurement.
{"material": "RhSn₂ on ZnSe(001)", "family": "metallic compounds on III–V and II–VI semiconductors", "design": {"semiconductor": "ZnSe", "face": "(001)", "contact": "RhSn2"}, "name": "RhSn₂ on ZnSe(001)", "semiconductor": "ZnSe", "semiconductor_face": "(001)", "contact": "RhSn2", "contact_structure": "relaxed from COD 1523795", "contact_space_group": "I4/mcm", "spin": "none, so any magnetic order is left out", "terminating_element": null, "segregated_element": null, "method": "Periodic cells of alternating semiconductor and contact, each with two interfaces and its own orientation of the contact, which takes the strain. The learned potential PET-MAD chose each cell's endings and arrangement. Our DFT code then relaxed all but the semiconductor's middle in r²SCAN (PAW, 480 eV). A barrier joins r²SCAN's Fermi level to the bulk's HSE06 band edges through the electrostatic potential in that middle, with spin–orbit coupling in the valence edge. It and the interface energy are means of the cell's two interfaces. The interface energy is against the bulk semiconductor and the strained contact, whose strain energy is the learned potential's, at the chemical potentials given, which are in the middle of any range that is left free, and against the pure element for any added atoms. That with no reservoir has each cell at the potentials that favour it least, of those that the two crystals allow. A relaxation has settled once its forces are under 0.12 eV/Å and the next step promises under 0.03 eV, or once they are under 0.35 eV/Å and two steps have gained under 0.03 eV.", "check_against_measurements": {"summary": "This method failed its comparison with measurements on such contacts. Against 47 published barriers of cleanly laid contacts on III–V crystals, nearly all pure metals and two on an antimony-covered face, it was 0.30 eV off (root mean square), and 0.19 eV too low on average. The difference between two contacts on one crystal was 0.22 eV off, which is worse than the 0.17 eV of predicting none, though the difference between two semiconductors under one metal did beat that. These compounds, the ordered alloys and interface energies are unchecked. So these values are this method's, and aren't known to be a real contact's.", "properties": {}}, "notes": ["every interface is clean and at 0 K; the search lets the outer 3 to 4 Å of each crystal mix, which for a reactive metal can take up most or all of the contact, as that may be only 11 Å thick", "the search is short and can miss the lowest arrangement, and the barriers have no image lowering or band bending", "the k-mesh is shifted to leave out the zone's centre, so states at a band's very edge aren't sampled; a negative barrier means that the Fermi level lies in the band, and its size is rough", "VASP supplied the band edges' small steps from the k-mesh to the true extrema, and the spin–orbit shift", "the comparison with measurements above has no II–VI crystal; in a separate one, electron barriers on ZnS, ZnTe and CdTe were nearly 0.4 eV too low"], "caution": "Some of these results are doubtful; see the notes after them.", "electron_barrier_eV": 1.13, "hole_barrier_eV": 1.16, "hse06_band_gap_eV": 2.29, "interface_energy_J_per_m2": 0.9, "interface_energy_with_no_reservoir_J_per_m2": 1.58, "values_are": "means over the cells", "cells_without_a_result": 0, "barrier_standard_error_eV": 0.17, "barrier_standard_error_is": "from these cells' scatter", "chemical_potentials_against_the_elements_eV": {"Zn": -0.85, "Se": -0.85, "Rh": -0.66, "Sn": -0.33}, "cells": [{"contact_face": "(001)", "contact_strains_percent": [-1.5, -1.5], "area_angstrom2": 80.3, "formula": "Rh16Se45Sn36Zn40", "electron_barrier_eV": 0.96, "hole_barrier_eV": 1.33, "interface_energy_J_per_m2": 0.8, "k_mesh": [4, 4, 1], "largest_force_eV_per_angstrom": 0.069, "relaxation_settled": true, "thickest_mixed_layer_angstrom": 0.0, "contact_atoms": 52, "contact_atoms_over_3.6_angstrom_from_the_semiconductors": 40, "structure_from_the_learned_potential": {"lattice_angstrom": [[4.007, 8.015, 0.0], [-8.015, 4.007, 0.0], [-0.008, 1.987, 38.593]], "species": ["Sn", "Sn", "Sn", "Sn", "Sn", "Sn", "Sn", "Sn", "Rh", "Rh", "Rh", "Rh", "Sn", "Sn", "Sn", "Sn", "Sn", "Sn", "Se", "Se", "Se", "Se", "Se", "Zn", "Zn", "Zn", "Zn", "Zn", "Se", "Se", "Se", "Se", "Se", "Zn", "Zn", "Zn", "Zn", "Zn", "Se", "Se", "Se", "Se", "Se", "Zn", "Zn", "Zn", "Zn", "Zn", "Se", "Se", "Se", "Se", "Se", "Zn", "Zn", "Zn", "Zn", "Zn", "Se", "Se", "Se", "Se", "Se", "Zn", "Zn", "Zn", "Zn", "Zn", "Se", "Se", "Se", "Se", "Se", "Zn", "Zn", "Zn", "Zn", "Zn", "Se", "Se", "Se", "Se", "Se", "Zn", "Zn", "Zn", "Zn", "Zn", "Se", "Se", "Se", "Se", "Se", "Zn", "Zn", "Zn", "Zn", "Zn", "Se", "Se", "Se", "Se", "Se", "Sn", "Sn", "Sn", "Sn", "Sn", "Sn", "Rh", "Rh", "Rh", "Rh", "Sn", "Sn", "Sn", "Sn", "Sn", "Sn", "Sn", "Sn", "Rh", "Rh", "Rh", "Rh", "Sn", "Sn", "Sn", "Sn", "Sn", "Sn", "Sn", "Sn", "Rh", "Rh", "Rh", "Rh"], "cartesian_positions_angstrom": [[-5.313, 9.322, -16.442], [1.318, 2.723, -16.441], [-0.626, 8.701, -16.409], [-3.372, 3.342, -16.412], [-0.694, 5.393, -16.394], [-3.308, 6.65, -16.392], [-2.644, 11.302, -16.226], [-1.359, 0.742, -16.226], [1.052, 6.934, -15.005], [-5.053, 5.101, -15.004], [-2.983, 8.872, -14.927], [-1.016, 3.171, -14.927], [-4.573, 10.704, -13.63], [0.569, 1.335, -13.632], [-4.643, 7.33, -13.482], [0.644, 4.707, -13.481], [-0.797, 8.033, -13.41], [-3.21, 4.0, -13.408], [-4.01, 2.008, -11.596], [-3.909, 5.871, -11.318], [-0.084, 6.166, -11.317], [-4.112, 9.735, -11.219], [0.105, 2.297, -11.221], [-2.015, 1.934, -10.053], [-1.993, 10.084, -10.047], [-5.952, 5.98, -9.869], [1.948, 6.038, -9.861], [-1.996, 6.012, -9.813], [-2.017, 3.94, -8.53], [-1.987, 8.082, -8.526], [-5.983, 3.972, -8.504], [1.98, 8.052, -8.503], [-6.009, 8.012, -8.466], [0.002, 0.002, -7.105], [-0.012, 3.978, -7.081], [-3.992, 8.045, -7.078], [-3.989, 3.995, -7.071], [-0.012, 8.029, -7.069], [-0.0, 10.019, -5.649], [-4.0, 6.019, -5.682], [-4.006, 10.04, -5.665], [-0.002, 1.984, -5.664], [-0.007, 6.002, -5.682], [2.004, 6.011, -4.25], [-2.004, 2.004, -4.25], [-2.004, 6.011, -4.25], [-2.004, 10.018, -4.25], [-6.011, 6.011, -4.25], [2.004, 8.014, -2.834], [-2.004, 4.007, -2.834], [-2.004, 8.014, -2.834], [-6.011, 4.007, -2.834], [-6.011, 8.014, -2.834], [-4.007, 8.014, -1.417], [0.0, 0.0, -1.417], [0.0, 4.007, -1.417], [0.0, 8.014, -1.417], [-4.007, 4.007, -1.417], [-4.007, 10.018, 0.0], [0.0, 2.004, 0.0], [0.0, 6.011, 0.0], [0.0, 10.018, 0.0], [-4.007, 6.011, 0.0], [-2.004, 6.011, 1.417], [-2.004, 10.018, 1.417], [-6.011, 6.011, 1.417], [2.004, 6.011, 1.417], [-2.004, 2.004, 1.417], [-2.004, 8.014, 2.834], [-6.011, 4.007, 2.834], [-6.011, 8.014, 2.834], [2.004, 8.014, 2.834], [-2.004, 4.007, 2.834], [0.0, 4.007, 4.25], [0.0, 8.014, 4.25], [-4.007, 4.007, 4.25], [-4.007, 8.014, 4.25], [0.0, 0.0, 4.25], [0.021, 6.01, 5.665], [-0.01, 10.025, 5.683], [-3.999, 6.004, 5.683], [-4.029, 10.019, 5.665], [-0.002, 2.004, 5.649], [-6.026, 5.995, 7.069], [-1.991, 2.019, 7.071], [-2.034, 10.03, 7.079], [-1.973, 5.998, 7.08], [2.003, 6.013, 7.107], [-2.003, 8.014, 8.468], [1.962, 3.981, 8.502], [2.04, 8.042, 8.505], [-6.078, 4.021, 8.527], [-1.938, 3.992, 8.528], [-4.008, 4.011, 9.812], [-4.041, 7.957, 9.861], [0.03, 8.075, 9.866], [0.064, 3.996, 10.053], [3.942, 8.026, 10.052], [-3.722, 9.909, 11.218], [-0.284, 6.118, 11.22], [-4.155, 5.92, 11.316], [-3.861, 2.098, 11.319], [-0.005, 2.002, 11.597], [-6.024, 5.215, 13.41], [-1.987, 2.793, 13.413], [-2.693, 6.645, 13.48], [-1.316, 9.38, 13.479], [-4.682, 9.449, 13.631], [0.678, 6.576, 13.634], [-2.849, 11.035, 14.931], [-1.155, 4.989, 14.934], [-4.92, 7.058, 15.007], [0.913, 8.967, 15.007], [1.272, 4.643, 16.222], [2.736, 7.373, 16.222], [-3.381, 5.311, 16.394], [-4.636, 2.698, 16.395], [-6.692, 5.376, 16.414], [-1.327, 2.632, 16.415], [-3.3, 8.702, 16.438], [-0.712, 7.321, 16.44], [-5.012, 7.007, 17.885], [1.005, 9.012, 17.884], [-3.011, 11.011, 17.866], [-0.998, 5.007, 17.868], [-5.332, 4.662, 19.319], [0.695, 6.657, 19.278], [-4.711, 9.364, 19.279], [-2.692, 3.344, 19.319], [-2.665, 6.696, 19.294], [-0.653, 0.688, 19.296], [0.65, 3.312, 19.296], [-1.346, 9.326, 19.296], [-3.011, 11.013, 20.726], [-0.999, 5.003, 20.728], [-5.011, 7.009, 20.71], [1.0, 9.007, 20.71]]}, "structure_relaxed_in_r2scan": {"lattice_angstrom": [[4.007, 8.015, 0.0], [-8.015, 4.007, 0.0], [-0.007, 1.989, 38.566]], "species": ["Sn", "Sn", "Sn", "Sn", "Sn", "Sn", "Sn", "Sn", "Rh", "Rh", "Rh", "Rh", "Sn", "Sn", "Sn", "Sn", "Sn", "Sn", "Se", "Se", "Se", "Se", "Se", "Zn", "Zn", "Zn", "Zn", "Zn", "Se", "Se", "Se", "Se", "Se", "Zn", "Zn", "Zn", "Zn", "Zn", "Se", "Se", "Se", "Se", "Se", "Zn", "Zn", "Zn", "Zn", "Zn", "Se", "Se", "Se", "Se", "Se", "Zn", "Zn", "Zn", "Zn", "Zn", "Se", "Se", "Se", "Se", "Se", "Zn", "Zn", "Zn", "Zn", "Zn", "Se", "Se", "Se", "Se", "Se", "Zn", "Zn", "Zn", "Zn", "Zn", "Se", "Se", "Se", "Se", "Se", "Zn", "Zn", "Zn", "Zn", "Zn", "Se", "Se", "Se", "Se", "Se", "Zn", "Zn", "Zn", "Zn", "Zn", "Se", "Se", "Se", "Se", "Se", "Sn", "Sn", "Sn", "Sn", "Sn", "Sn", "Rh", "Rh", "Rh", "Rh", "Sn", "Sn", "Sn", "Sn", "Sn", "Sn", "Sn", "Sn", "Rh", "Rh", "Rh", "Rh", "Sn", "Sn", "Sn", "Sn", "Sn", "Sn", "Sn", "Sn", "Rh", "Rh", "Rh", "Rh"], "cartesian_positions_angstrom": [[-5.322, 9.316, -16.459], [1.321, 2.724, -16.459], [-0.625, 8.696, -16.394], [-3.375, 3.344, -16.395], [-0.702, 5.399, -16.389], [-3.299, 6.64, -16.389], [-2.64, 11.294, -16.231], [-1.361, 0.745, -16.232], [1.045, 6.932, -14.996], [-5.047, 5.106, -14.997], [-2.997, 8.856, -14.935], [-1.006, 3.183, -14.935], [-4.566, 10.709, -13.641], [0.564, 1.329, -13.643], [-4.65, 7.32, -13.486], [0.648, 4.718, -13.487], [-0.78, 8.037, -13.386], [-3.225, 3.998, -13.385], [-4.006, 2.009, -11.588], [-3.901, 5.866, -11.312], [-0.102, 6.166, -11.31], [-4.13, 9.722, -11.218], [0.126, 2.309, -11.218], [-1.994, 1.944, -10.062], [-2.011, 10.079, -10.06], [-5.942, 5.972, -9.864], [1.938, 6.052, -9.861], [-2.001, 6.012, -9.794], [-2.019, 3.937, -8.523], [-1.986, 8.087, -8.521], [-5.986, 3.963, -8.502], [1.982, 8.062, -8.501], [-6.01, 8.015, -8.466], [0.002, 0.001, -7.108], [-0.011, 3.979, -7.087], [-3.994, 8.043, -7.086], [-3.991, 3.994, -7.073], [-0.013, 8.03, -7.072], [0.0, 10.019, -5.647], [-4.002, 6.018, -5.68], [-4.006, 10.035, -5.664], [-0.0, 1.988, -5.664], [-0.005, 6.004, -5.681], [2.004, 6.011, -4.25], [-2.004, 2.004, -4.25], [-2.004, 6.011, -4.25], [-2.004, 10.018, -4.25], [-6.011, 6.011, -4.25], [2.004, 8.014, -2.834], [-2.004, 4.007, -2.834], [-2.004, 8.014, -2.834], [-6.011, 4.007, -2.834], [-6.011, 8.014, -2.834], [-4.007, 8.014, -1.417], [0.0, 0.0, -1.417], [0.0, 4.007, -1.417], [0.0, 8.014, -1.417], [-4.007, 4.007, -1.417], [-4.007, 10.018, 0.0], [0.0, 2.004, 0.0], [0.0, 6.011, 0.0], [0.0, 10.018, 0.0], [-4.007, 6.011, 0.0], [-2.004, 6.011, 1.417], [-2.004, 10.018, 1.417], [-6.011, 6.011, 1.417], [2.004, 6.011, 1.417], [-2.004, 2.004, 1.417], [-2.004, 8.014, 2.834], [-6.011, 4.007, 2.834], [-6.011, 8.014, 2.834], [2.004, 8.014, 2.834], [-2.004, 4.007, 2.834], [0.0, 4.007, 4.25], [0.0, 8.014, 4.25], [-4.007, 4.007, 4.25], [-4.007, 8.014, 4.25], [0.0, 0.0, 4.25], [0.016, 6.01, 5.664], [-0.008, 10.023, 5.68], [-4.001, 6.006, 5.681], [-4.025, 10.019, 5.664], [-0.001, 2.003, 5.647], [-6.027, 5.995, 7.073], [-1.99, 2.018, 7.073], [-2.033, 10.03, 7.085], [-1.976, 5.998, 7.086], [2.003, 6.01, 7.109], [-2.005, 8.014, 8.464], [1.955, 3.982, 8.501], [2.049, 8.038, 8.502], [-6.084, 4.022, 8.522], [-1.934, 3.99, 8.522], [-4.009, 4.006, 9.794], [-4.048, 7.945, 9.86], [0.038, 8.082, 9.862], [0.057, 4.014, 10.062], [3.947, 8.005, 10.062], [-3.712, 9.89, 11.218], [-0.3, 6.135, 11.218], [-4.163, 5.905, 11.309], [-3.859, 2.106, 11.31], [-0.001, 2.002, 11.589], [-6.029, 5.23, 13.386], [-1.99, 2.774, 13.387], [-2.702, 6.649, 13.482], [-1.312, 9.372, 13.482], [-4.695, 9.445, 13.643], [0.682, 6.576, 13.643], [-2.848, 11.026, 14.932], [-1.166, 4.993, 14.93], [-4.917, 7.043, 15.0], [0.903, 8.976, 14.999], [1.267, 4.627, 16.243], [2.733, 7.384, 16.244], [-3.386, 5.295, 16.39], [-4.634, 2.708, 16.391], [-6.69, 5.373, 16.393], [-1.332, 2.63, 16.394], [-3.302, 8.697, 16.458], [-0.713, 7.321, 16.459], [-5.03, 7.0, 17.86], [1.016, 9.016, 17.86], [-2.998, 11.024, 17.843], [-1.016, 4.993, 17.843], [-5.316, 4.655, 19.326], [0.696, 6.653, 19.28], [-4.711, 9.364, 19.279], [-2.707, 3.347, 19.326], [-2.664, 6.697, 19.243], [-0.648, 0.7, 19.292], [0.64, 3.294, 19.292], [-1.35, 9.32, 19.243], [-3.007, 11.008, 20.726], [-1.008, 5.008, 20.726], [-5.006, 7.024, 20.709], [0.991, 8.993, 20.71]]}}, {"contact_face": "(110)", "contact_strains_percent": [3.8, -0.9], "area_angstrom2": 80.3, "formula": "Rh12Se45Sn36Zn40", "electron_barrier_eV": 1.3, "hole_barrier_eV": 0.99, "interface_energy_J_per_m2": 1.0, "rough_electron_barriers_at_the_semiconductors_upper_and_lower_faces_from_the_field_in_its_middle_eV": [1.39, 1.21], "k_mesh": [6, 2, 1], "largest_force_eV_per_angstrom": 0.071, "relaxation_settled": true, "thickest_mixed_layer_angstrom": 0.0, "contact_atoms": 48, "contact_atoms_over_3.6_angstrom_from_the_semiconductors": 42, "structure_from_the_learned_potential": {"lattice_angstrom": [[4.007, 4.007, 0.0], [-12.022, 8.015, 0.0], [-0.665, -0.944, 39.263]], "species": ["Sn", "Sn", "Sn", "Sn", "Sn", "Sn", "Sn", "Sn", "Sn", "Sn", "Sn", "Sn", "Se", "Se", "Se", "Se", "Se", "Zn", "Zn", "Zn", "Zn", "Zn", "Se", "Se", "Se", "Se", "Se", "Zn", "Zn", "Zn", "Zn", "Zn", "Se", "Se", "Se", "Se", "Se", "Zn", "Zn", "Zn", "Zn", "Zn", "Se", "Se", "Se", "Se", "Se", "Zn", "Zn", "Zn", "Zn", "Zn", "Se", "Se", "Se", "Se", "Se", "Zn", "Zn", "Zn", "Zn", "Zn", "Se", "Se", "Se", "Se", "Se", "Zn", "Zn", "Zn", "Zn", "Zn", "Se", "Se", "Se", "Se", "Se", "Zn", "Zn", "Zn", "Zn", "Zn", "Se", "Se", "Se", "Se", "Se", "Zn", "Zn", "Zn", "Zn", "Zn", "Se", "Se", "Se", "Se", "Se", "Sn", "Sn", "Sn", "Sn", "Sn", "Sn", "Sn", "Sn", "Sn", "Sn", "Rh", "Rh", "Rh", "Rh", "Rh", "Rh", "Sn", "Sn", "Sn", "Sn", "Sn", "Sn", "Sn", "Sn", "Sn", "Sn", "Sn", "Sn", "Sn", "Sn", "Rh", "Rh", "Rh", "Rh", "Rh", "Rh"], "cartesian_positions_angstrom": [[-6.017, 8.007, -16.625], [0.689, 1.348, -16.528], [-0.716, 6.64, -16.525], [-1.774, 3.522, -15.167], [1.721, 4.446, -15.166], [-6.881, 4.965, -15.235], [-9.153, 7.063, -15.229], [-8.158, 10.311, -15.202], [-3.873, 5.715, -15.198], [-7.513, 8.162, -12.912], [-4.504, 7.869, -12.911], [-0.028, 4.009, -12.83], [0.025, 1.827, -11.427], [-0.021, 6.192, -11.426], [-8.007, 10.196, -11.332], [-4.007, 5.835, -11.327], [-8.008, 6.012, -11.228], [-2.002, 2.002, -10.006], [1.992, 1.989, -9.948], [-1.986, 6.028, -9.944], [-6.091, 10.052, -9.852], [-5.923, 5.977, -9.849], [2.002, 4.019, -8.55], [-1.997, 3.996, -8.551], [-6.008, 8.015, -8.486], [-10.025, 8.045, -8.47], [-1.992, 7.986, -8.466], [0.003, 4.008, -7.12], [3.978, 4.024, -7.083], [-3.971, 3.992, -7.083], [-8.013, 8.021, -7.067], [-4.004, 8.01, -7.065], [-0.004, 2.019, -5.672], [-8.015, 6.012, -5.662], [-8.017, 10.032, -5.666], [0.004, 5.996, -5.673], [-4.005, 5.998, -5.666], [-6.011, 10.018, -4.25], [-2.004, 6.011, -4.25], [-6.011, 6.011, -4.25], [2.004, 2.004, -4.25], [-2.004, 2.004, -4.25], [-10.018, 8.014, -2.834], [-2.004, 8.014, -2.834], [-6.011, 8.014, -2.834], [2.004, 4.007, -2.834], [-2.004, 4.007, -2.834], [-4.007, 8.014, -1.417], [0.0, 4.007, -1.417], [-4.007, 4.007, -1.417], [-8.014, 8.014, -1.417], [0.0, 0.0, -1.417], [-8.014, 6.011, 0.0], [0.0, 6.011, 0.0], [-4.007, 6.011, 0.0], [-8.014, 10.018, 0.0], [0.0, 2.004, 0.0], [-2.004, 6.011, 1.417], [2.004, 2.004, 1.417], [-2.004, 2.004, 1.417], [-6.011, 6.011, 1.417], [-6.011, 10.018, 1.417], [-2.004, 8.014, 2.834], [2.004, 4.007, 2.834], [-2.004, 4.007, 2.834], [-6.011, 8.014, 2.834], [-10.018, 8.014, 2.834], [0.0, 4.007, 4.25], [-8.014, 8.014, 4.25], [0.0, 0.0, 4.25], [-4.007, 4.007, 4.25], [-4.007, 8.014, 4.25], [0.001, 6.007, 5.661], [-8.021, 10.018, 5.662], [-0.011, 2.006, 5.668], [-4.009, 6.015, 5.666], [-8.01, 6.006, 5.668], [-2.001, 6.023, 7.076], [1.998, 2.034, 7.084], [-2.013, 1.973, 7.094], [-6.014, 9.975, 7.082], [-6.008, 6.036, 7.1], [-10.026, 8.007, 8.431], [-2.024, 4.004, 8.479], [-5.969, 4.012, 8.493], [1.996, 4.01, 8.55], [-6.021, 8.012, 8.546], [-0.074, 3.949, 9.92], [-11.938, 8.013, 9.927], [-3.938, 8.084, 9.919], [-8.117, 8.018, 9.937], [-3.977, 4.092, 9.941], [-8.182, 10.042, 11.355], [-0.066, 6.025, 11.35], [-4.142, 6.064, 11.355], [0.16, 2.004, 11.382], [-7.919, 6.034, 11.393], [-6.065, 8.921, 12.518], [2.086, 4.971, 12.656], [-2.25, 5.953, 13.212], [-8.901, 9.326, 15.081], [-3.571, 8.052, 15.098], [-2.245, 2.669, 15.128], [-4.541, 4.808, 15.126], [-5.734, 10.352, 15.133], [0.812, 3.378, 15.15], [-1.324, 5.717, 16.535], [-0.754, 3.062, 17.462], [-7.282, 9.713, 17.335], [-6.012, 4.387, 17.422], [1.34, 5.002, 17.338], [-9.356, 7.777, 17.453], [-3.98, 6.39, 17.347], [-0.02, 0.388, 16.446], [-6.684, 7.068, 16.447], [-3.374, 3.713, 18.098], [1.998, 2.386, 18.064], [-4.66, 9.078, 18.071], [-0.288, 4.617, 19.625], [-6.936, 11.372, 19.581], [-5.592, 6.007, 19.574], [-1.078, 1.456, 19.621], [-7.728, 8.149, 19.582], [-2.439, 6.741, 19.591], [2.0, 2.379, 21.089], [-4.667, 9.073, 21.069], [-3.351, 3.702, 21.104], [1.328, 5.028, 21.736], [-9.297, 7.727, 21.868], [-4.062, 6.414, 21.874], [-0.695, 3.047, 22.017], [-7.355, 9.793, 21.698], [-5.989, 4.335, 21.69]]}, "structure_relaxed_in_r2scan": {"lattice_angstrom": [[4.007, 4.007, 0.0], [-12.022, 8.015, 0.0], [-0.666, -0.881, 39.233]], "species": ["Sn", "Sn", "Sn", "Sn", "Sn", "Sn", "Sn", "Sn", "Sn", "Sn", "Sn", "Sn", "Se", "Se", "Se", "Se", "Se", "Zn", "Zn", "Zn", "Zn", "Zn", "Se", "Se", "Se", "Se", "Se", "Zn", "Zn", "Zn", "Zn", "Zn", "Se", "Se", "Se", "Se", "Se", "Zn", "Zn", "Zn", "Zn", "Zn", "Se", "Se", "Se", "Se", "Se", "Zn", "Zn", "Zn", "Zn", "Zn", "Se", "Se", "Se", "Se", "Se", "Zn", "Zn", "Zn", "Zn", "Zn", "Se", "Se", "Se", "Se", "Se", "Zn", "Zn", "Zn", "Zn", "Zn", "Se", "Se", "Se", "Se", "Se", "Zn", "Zn", "Zn", "Zn", "Zn", "Se", "Se", "Se", "Se", "Se", "Zn", "Zn", "Zn", "Zn", "Zn", "Se", "Se", "Se", "Se", "Se", "Sn", "Sn", "Sn", "Sn", "Sn", "Sn", "Sn", "Sn", "Sn", "Sn", "Rh", "Rh", "Rh", "Rh", "Rh", "Rh", "Sn", "Sn", "Sn", "Sn", "Sn", "Sn", "Sn", "Sn", "Sn", "Sn", "Sn", "Sn", "Sn", "Sn", "Rh", "Rh", "Rh", "Rh", "Rh", "Rh"], "cartesian_positions_angstrom": [[-6.092, 7.984, -16.698], [0.698, 1.395, -16.651], [-0.729, 6.669, -16.607], [-1.838, 3.508, -15.118], [1.724, 4.447, -15.172], [-6.928, 5.033, -15.212], [-9.137, 7.072, -15.192], [-8.115, 10.412, -15.202], [-3.907, 5.676, -15.186], [-7.496, 8.149, -12.863], [-4.479, 7.894, -12.839], [-0.02, 4.001, -12.86], [0.033, 1.83, -11.444], [-0.027, 6.181, -11.449], [-8.01, 10.198, -11.323], [-3.994, 5.832, -11.312], [-8.001, 6.022, -11.18], [-2.002, 2.001, -10.028], [1.978, 1.995, -9.951], [-1.962, 6.02, -9.943], [-6.107, 10.062, -9.828], [-5.899, 5.972, -9.821], [2.002, 4.024, -8.552], [-1.996, 3.989, -8.551], [-6.007, 8.018, -8.474], [-10.028, 8.057, -8.46], [-1.986, 7.975, -8.458], [0.003, 4.006, -7.123], [3.971, 4.028, -7.085], [-3.965, 3.988, -7.083], [-8.015, 8.023, -7.062], [-4.0, 8.009, -7.061], [-0.003, 2.02, -5.673], [-8.014, 6.012, -5.663], [-8.017, 10.034, -5.668], [0.005, 5.994, -5.674], [-4.003, 5.997, -5.667], [-6.011, 10.018, -4.25], [-2.004, 6.011, -4.25], [-6.011, 6.011, -4.25], [2.004, 2.004, -4.25], [-2.004, 2.004, -4.25], [-10.018, 8.014, -2.834], [-2.004, 8.014, -2.834], [-6.011, 8.014, -2.834], [2.004, 4.007, -2.834], [-2.004, 4.007, -2.834], [-4.007, 8.014, -1.417], [0.0, 4.007, -1.417], [-4.007, 4.007, -1.417], [-8.014, 8.014, -1.417], [0.0, 0.0, -1.417], [-8.014, 6.011, 0.0], [0.0, 6.011, 0.0], [-4.007, 6.011, 0.0], [-8.014, 10.018, 0.0], [0.0, 2.004, 0.0], [-2.004, 6.011, 1.417], [2.004, 2.004, 1.417], [-2.004, 2.004, 1.417], [-6.011, 6.011, 1.417], [-6.011, 10.018, 1.417], [-2.004, 8.014, 2.834], [2.004, 4.007, 2.834], [-2.004, 4.007, 2.834], [-6.011, 8.014, 2.834], [-10.018, 8.014, 2.834], [0.0, 4.007, 4.25], [-8.014, 8.014, 4.25], [0.0, 0.0, 4.25], [-4.007, 4.007, 4.25], [-4.007, 8.014, 4.25], [0.001, 6.005, 5.661], [-8.021, 10.013, 5.666], [-0.012, 2.003, 5.668], [-4.011, 6.01, 5.669], [-8.01, 6.002, 5.67], [-2.0, 6.003, 7.071], [1.994, 2.015, 7.087], [-2.014, 1.957, 7.092], [-6.013, 9.951, 7.087], [-6.012, 6.017, 7.103], [-10.038, 7.984, 8.432], [-2.019, 3.986, 8.482], [-5.975, 3.986, 8.493], [1.983, 3.994, 8.544], [-6.018, 7.983, 8.554], [-0.072, 3.911, 9.926], [-11.961, 7.979, 9.92], [-3.938, 8.032, 9.931], [-8.129, 7.977, 9.934], [-3.982, 4.092, 9.923], [-8.209, 10.007, 11.342], [-0.056, 6.012, 11.362], [-4.116, 6.009, 11.398], [0.155, 1.956, 11.371], [-7.912, 5.991, 11.376], [-6.08, 8.945, 12.489], [2.097, 5.041, 12.728], [-2.182, 5.819, 13.179], [-8.93, 9.327, 15.104], [-3.486, 8.062, 15.011], [-2.296, 2.732, 15.113], [-4.551, 4.77, 15.165], [-5.558, 10.35, 15.059], [0.817, 3.338, 15.093], [-1.268, 5.82, 16.577], [-0.855, 3.216, 17.391], [-7.149, 9.659, 17.169], [-6.023, 4.426, 17.492], [1.429, 4.948, 17.265], [-9.405, 7.857, 17.453], [-3.96, 6.428, 17.254], [-0.007, 0.392, 16.397], [-6.652, 7.044, 16.616], [-3.384, 3.805, 18.133], [1.976, 2.407, 18.022], [-4.633, 9.098, 18.092], [-0.28, 4.665, 19.609], [-6.968, 11.434, 19.548], [-5.612, 6.07, 19.587], [-1.04, 1.518, 19.531], [-7.738, 8.18, 19.533], [-2.453, 6.719, 19.598], [2.04, 2.432, 20.998], [-4.684, 9.128, 21.005], [-3.364, 3.708, 21.058], [1.423, 5.016, 21.659], [-9.324, 7.814, 21.944], [-4.182, 6.538, 21.933], [-0.805, 3.216, 22.07], [-7.32, 9.803, 21.614], [-5.978, 4.333, 21.677]]}}], "notes_on_the_results": {"notes": ["in cells 1 and 2 the two interfaces together are rich in the semiconductor's anions, as the search could choose among a face's endings and add atoms; a real contact with fewer to draw on could have another barrier", "the search could add or remove atoms at the chemical potentials given, as if from a reservoir, and the interface energy includes what that gained; had the two crystals been their only source, with pure elements left over, the same cells would give 1.58 J/m², or less if those elements reacted in turn", "the calculated gap is 0.2 to 0.4 eV narrower than the measured one"]}, "run_times": ["structure search with the learned potential PET-MAD, 4 runs (133 to 165 atoms): 611 to 1,039 s each on 16 vCPUs (AMD EPYC).", "r²SCAN relaxation in our DFT code, 2 runs (133 to 137 atoms): 205 to 228 s each on 16 vCPUs (AMD EPYC).", "r²SCAN single point in our DFT code (137 atoms): 1,369 s on 60 vCPUs (Intel Xeon).", "r²SCAN single point in our DFT code (133 atoms): 215 s on 16 vCPUs (AMD EPYC)."]}